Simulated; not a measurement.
{"formula": "ZrFePt2", "space_group": "I4/mmm", "property": "relaxed structure and formation energy", "method": {"name": "r²SCAN", "program": "our DFT code", "known_error": "On magnetic metals in our tests, it missed measured formation enthalpies by 0.08 eV per atom and volumes by 2% on average. Its competing phases and elements may have used any of our builds. Put on one zero, their energies agreed within 0.13 meV per atom in nine of ten, but about one magnetic run in fifty ended in another state."}, "notes": ["A learned potential took the relaxation's first steps, and DFT finished it. No distortion of lower symmetry was looked for, except any that an order of spins or orbitals brings, so the crystal may be unstable against one.", "The values with spin–orbit coupling rest on a further run, with no atom moved and the spins started along c. All the others leave it out. In our tests on six compounds, our DFT code and VASP differed by 0.01 eV per atom on average in the coupling's effect on the formation energy.", "The hull is built from a list of measured and predicted phases of these elements, in the same method. Most of those were relaxed by a learned potential and then loosely by DFT, which in a few left the potential's cell as it was.", "In our tests the cohesive energies of 22 transition metals missed by 0.4 eV per atom on average, and a compound carries its elements' errors in proportion.", "The states at the Fermi level are averaged over about 0.1 eV.", "The formation energy is relative to ω-Zr (lower in r²SCAN than its usual form), ferromagnetic bcc Fe and fcc Pt.", "Our list of phases has no other structure of this formula, so none was compared.", "r²SCAN puts the magnetic metals Cr, Fe and Co too low in energy beside many of their compounds, so one that has been made can seem unstable, most of all where that element is among its competing phases. In our tests, the formation energies of CoSb, Co₂P, Zr₂Co, HfCo₂, FeGe, FeSi and Cr₃Si lay about 0.1 to 0.2 eV per atom above measured ones, but those of Pt's alloys with Cr or Fe (CrPt₃, FePt, FePt₃ and Fe₃Pt) lay about as far below.", "r²SCAN can give a metal moments that are too large, or that the real one lacks, and can choose the wrong order."], "values": {"formation_energy_eV_per_atom": -0.794, "energy_above_hull_meV_per_atom": 73, "cohesive_energy_eV_per_atom": 6.22, "band_gap_eV": 0.0, "states_at_fermi_level_per_eV_per_atom": 0.46, "unenhanced_sommerfeld_coefficient_mJ_per_K2_per_mol_of_atoms": 1.09, "density_g_per_cm3": 14.07, "volume_Å3_per_atom": 15.85, "magnetic_order": "ferromagnetic", "kind_of_order_is_decided_in_this_method": true, "net_moment_μB_per_formula_unit": 2.75, "formation_energy_with_spin_orbit_eV_per_atom": -0.778, "band_gap_with_spin_orbit_eV": 0.0, "states_at_fermi_level_with_spin_orbit_per_eV_per_atom": 0.47, "dimensions_of_bonding": 3, "is_polar": false, "nearest_neighbours_Å": {"Fe–Pt": 2.82, "Zr–Pt": 2.82}, "neighbours": {"Zr": "8 Pt at 2.82 Å and 4 Fe at 2.82 Å [cuboctahedron]", "Fe": "8 Pt at 2.82 Å and 4 Zr at 2.82 Å [cuboctahedron]", "Pt": "4 Zr at 2.82 Å, 4 Fe at 2.82 Å and 4 Pt at 2.82 Å [cuboctahedron]"}, "shortest_distances_of_other_pairs_Å": {"Zr–Zr": 3.99, "Fe–Fe": 3.99}, "lowest_mixture_of_other_formulas": [{"formula": "Zr7Pt10", "space_group": "Cmce", "share_of_atoms": 0.435, "formation_energy_eV_per_atom": -1.187, "structure_is_from": "the Materials Project"}, {"formula": "ZrPt3", "space_group": "P6_3/mmc", "share_of_atoms": 0.284, "formation_energy_eV_per_atom": -1.119, "structure_is_from": "the Materials Project"}, {"formula": "Fe8Pt", "space_group": "R-3", "share_of_atoms": 0.281, "formation_energy_eV_per_atom": -0.118, "structure_is_from": "our own calculations"}], "energy_above_that_mixture_meV_per_atom": 73}, "structure": {"cell": {"a": 3.992, "c": 7.958}, "sites": [["Zr", "2a", 0, 0, 0], ["Fe", "2b", 0, 0, 0.5], ["Pt", "4d", 0, 0.5, 0.25]], "relaxed_in": "r²SCAN", "before_relaxation": {"source": "a calculated one from the Alexandria database", "space_group": "I4/mmm", "cell": {"a": 3.979, "c": 8.09}, "sites": [["Zr", "2a", 0, 0, 0], ["Fe", "2b", 0, 0, 0.5], ["Pt", "4d", 0, 0.5, 0.25]]}}, "run_times": {"relaxation_and_ground_state": ["The learned potential PET-OMat, first guess at the structure, which DFT may not use (4 atoms): 9 s on 4 vCPUs (AMD EPYC).", "Our DFT code, r²SCAN single point, 7 runs: from 4 s (4 atoms, 128 k-points, spin-polarised) to 64 s (8 atoms, 720 k-points, spin-polarised) on 4 vCPUs (Intel Xeon), summing to 2.2 min.", "Our DFT code, r²SCAN single point, 3 runs (spin-polarised): from 16 s (8 atoms, 300 k-points, light settings) to 18 s (16 atoms, 200 k-points, light settings) on 16 vCPUs (Intel Xeon), summing to 50 s.", "Our DFT code, r²SCAN relaxation (4 atoms, 600 k-points, spin-polarised, 5 steps): 20 s on 4 vCPUs (Intel Xeon).", "Our DFT code, r²SCAN relaxation, 5 runs (spin-polarised): from 12 s (8 atoms, 294 k-points, 5 steps) to 26 s (8 atoms, 700 k-points, 4 steps) on 16 vCPUs (Intel Xeon), summing to 95 s.", "Our DFT code, r²SCAN single point with band energies (4 atoms, 3,456 k-points, bands at 301 k-points, spin-polarised): 15 s on 16 vCPUs (Intel Xeon).", "Our DFT code, r²SCAN single point with density of states (4 atoms, 2,000 k-points, spin-polarised): 47 s on 4 vCPUs (Intel Xeon).", "Our DFT code, r²SCAN+SOC single point with density of states (4 atoms, 2,000 k-points): 18 s on 16 vCPUs (Intel Xeon).", "Together these used 62 vCPU-minutes."]}}